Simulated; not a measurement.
{"formula": "TlCaRhF6", "space_group": "Imma", "property": "spin–orbit splittings at the band edges", "method": {"name": "r²SCAN with spin–orbit coupling", "program": "dft", "known_error": "In our tests on 11 semiconductors with no atom heavier than tellurium, r²SCAN's split-off energies were typically 5% under the measured ones (in Carrier and Wei, arXiv:cond-mat/0403409), while its gaps are usually too narrow, and its spin splittings have had only one test against measurement (Sakano et al., arXiv:1205.3005)."}, "notes": ["The bands, and so the gap, were made self-consistent with spin–orbit coupling, with no atom moved.", "The crystal has an inversion, which with time reversal keeps every level twofold, so no band's spins are split.", "Coordinates of k are in the reciprocal axes of the conventional cell.", "The remaining notes are on the crystal's structure and ground state.", "In our tests on compounds of Rh, Ir, Pd, Pt or Au with oxygen or a halogen, the gap in r²SCAN was typically 30 to 50% narrower than HSE06's, which may itself be too wide."], "values": {"r²SCAN_gap_without_the_coupling_eV": 1.68, "r²SCAN_gap_with_the_coupling_eV": 1.65, "valence_top_at": "near k = (0, 0.67, 0)", "conduction_bottom_at": "Γ", "valence_spin_splitting_meV": 0, "valence_spin_splitting_coefficient_α_eV_Å": 0, "conduction_spin_splitting_meV": 0, "conduction_spin_splitting_coefficient_α_eV_Å": 0}, "structure": {"cell": {"a": 7.422, "b": 7.699, "c": 11.334}, "sites": [["Tl", "4e", 0, 0.25, 0.6818], ["Ca", "4a", 0, 0, 0], ["Rh", "4c", 0.25, 0.25, 0.25], ["F", "4e", 0, 0.25, 0.3126], ["F", "4e", 0, 0.25, 0.904], ["F", "16j", 0.2094, 0.0614, 0.1352]], "relaxed_in": "r²SCAN", "starting_structure": "a calculated one from the Alexandria database"}, "ground_state": {"method": "r²SCAN", "program": "dft", "energy_above_hull_meV_per_atom": 65, "magnetic_order": "none"}, "notes_on_the_results": {"notes": ["Without the coupling, neither edge is a threefold level that lies clear of the other bands, so no split-off energy is given."]}, "run_times": {"this_property": ["r²SCAN+SOC single point with band energies (18 atoms, 3×3×3 k-mesh, with a search for the band edges over many further k-points): 18 s on 16 vCPUs (Intel Xeon)."]}}